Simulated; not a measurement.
{"formula": "LaAgAu4Ga2", "space_group": "R-3m", "property": "Mössbauer parameters", "of": {"nucleus": "197Au"}, "method": {"name": "r²SCAN", "program": "dft", "known_error": "Those of linear gold(I) were 11 to 38% too small, and those of square-planar gold(III) up to 1.9 mm/s off, most of all where the measured one is near zero."}, "notes": ["Spin–orbit coupling is left out, which can move the gradients at and beside Au. In our tests it moved some heavy elements' by next to nothing, and Bi's in Bi₂Se₃ by over half.", "The line was fitted to shifts from −1.47 to +2.45 mm/s, so one outside that range may be further off."], "caution": "Some of these results are doubtful; see the notes after them.", "values": {"sites": {"Au1": {"isomer_shift_mm_per_s": null, "quadrupole_splitting_mm_per_s": 0.61, "Vzz_1e21_V_per_m2": 5.72, "asymmetry": 0, "Vzz_axis": "along c"}, "Au2": {"isomer_shift_mm_per_s": null, "quadrupole_splitting_mm_per_s": 0.07}}}, "structure": {"cell": {"a": 4.444, "c": 28.209}, "sites": [["La", "3a", 0, 0, 0], ["Ag", "3b", 0, 0, 0.5], ["Au", "6c", 0, 0, 0.1261], ["Au", "6c", 0, 0, 0.3974], ["Ga", "6c", 0, 0, 0.2405]], "relaxed_in": "r²SCAN", "starting_structure": "a calculated one from the Alexandria database"}, "ground_state": {"method": "r²SCAN", "program": "dft", "energy_above_hull_meV_per_atom": 96, "magnetic_order": "none"}, "notes_on_the_results": {"notes": ["The parameters are for atoms at rest. Velocities are for the γ ray of 77.3 keV. The splitting has the sign of eQVzz, for the ground level's tabulated quadrupole moment Q of +547 mb (Stone, IAEA, INDC(NDS)-0833, 2021). A site's number counts its element's sites in the structure's order.", "At Au1 the isomer shift comes out as +2.33 mm/s.", "At Au2 the isomer shift comes out as +5.60 mm/s.", "At Au2, a coarser mesh of k-points changes the quadrupole splitting by 0.03 mm/s.", "So its gradient, in 10²¹ V/m², isn't given as a value: Vzz = +0.67 along c (towards a neighbouring Ag) and η = 0.", "By Löwdin's projections in the DFT code, Au1's d orbitals hold 9.69 electrons, and dxy + dx²−y² − (dxz + dyz)/2 − dz² is −0.03, with z along the axis of Vzz; Au2's d orbitals hold 9.60 electrons, and dxy + dx²−y² − (dxz + dyz)/2 − dz² is −0.03, with z along the axis of Vzz. These counts move charge from anions to cations, so they compare only between sites with like neighbours, and to about 0.03 electron. A positive imbalance makes Vzz more positive, but uneven p orbitals, which aren't counted, often outweigh it.", "The isomer shift is against a source in Pt, from the density at the nucleus by a straight line that is fitted to the measured shifts of 12 sites. It misses those by nearly a fifth of their range, so the shift isn't given as a value."]}, "run_times": {"this_property": ["r²SCAN single point with electric field gradients (8 atoms, 2,700 k-points): 2.8 min on 4 vCPUs (Intel Xeon).", "r²SCAN single point with electric field gradients on a coarser k-mesh as a check (8 atoms, 1,372 k-points): 53 s on 4 vCPUs (Intel Xeon).", "r²SCAN single point (8 atoms, 722 k-points): 18 s on 4 vCPUs (AMD EPYC).", "Together these used 16 vCPU-minutes."]}}